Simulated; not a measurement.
{"formula": "V", "space_group": "Im-3m", "property": "sound speeds, the Debye temperature, and rough estimates of the thermal conductivity", "method": {"name": "Christoffel's equation for sound, starting from the crystal as relaxed in revPBE", "program": "dft", "run_in": "revPBE", "by_quantity": ["Debye temperature, longitudinal speed of sound, transverse speed of sound: revPBE, from the elastic constants"], "in_general": "The elastic constants, from strained cells in the ground state's own method, give the speeds and the Debye temperature. Cahill's model gives the conductivity of a glass, and Slack's formula a rough one for the crystal, with no scattering calculated and the anharmonicity guessed from Poisson's ratio. In our test on 51 measured crystals, with r²SCAN's elastic constants, Slack's was typically off by a factor of 2.6, either way. The ground state's own program gives the stresses. Our own scripts fit the elastic constants to them, and apply the published formulas."}, "values": {"longitudinal_sound_speed_of_a_polycrystal_in_km/s": 6.02, "shear_sound_speed_of_a_polycrystal_in_km/s": 2.41, "Debye_mean_of_the_sound_speeds_in_km/s": 2.69, "highest_sound_speed_in_any_direction_in_km/s": 6.45, "lowest_sound_speed_in_any_direction_in_km/s": 2.01, "acoustic_impedance_of_a_polycrystal_in_MRayl": 37.2, "Debye_temperature_from_the_elastic_constants_in_K": 335, "least_lattice_thermal_conductivity_at_300_K_by_Cahill's_model_in_W/(m_K)": 0.91, "lattice_thermal_conductivity_at_300_K_by_Slack's_formula_in_W/(m_K)": null}, "structure": {"cell": {"a": 3.014}, "sites": [["V", "2a", 0, 0, 0]], "relaxed_in": "revPBE", "starting_structure": "a measured one from the Crystallography Open Database"}, "notes_on_the_results": {"notes": ["Sound, from the elastic constants by the DFT code's revPBE: in a polycrystal 6.02 km/s lengthwise and 2.41 in shear, from a bulk modulus of 176 GPa, a shear modulus of 36.0 GPa and a density of 6.18 g/cm³. Its acoustic impedance is 37.2 MRayl.", "The three waves' speeds in km/s are 6.45, 2.01 and 2.01 along a. Over all directions they range from 2.01 to 6.45.", "Debye temperature: 335 K, from a mean speed of 2.69 km/s, which is over the single crystal's directions and weights the slowest waves most.", "Cahill's model gives 0.91 W/(m K) at 300 K for the conductivity that its lattice would have as a glass, which is roughly the least that it could have.", "In revPBE it is a metal, whose electrons carry and scatter heat, so Slack's estimate is left out."]}, "run_times": {"this_calculation": ["revPBE relaxation in a fixed cell for the elastic constants, 2 runs (1 atom, 31×31×31 k-mesh, 1 step): 6 to 7 s each on 4 vCPUs (AMD EPYC)."]}}